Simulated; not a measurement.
{"formula": "Zr2Ni3As3", "space_group": "Pnma", "property": "plasma frequency and Fermi velocity", "method": {"name": "r²SCAN", "program": "The DFT code and BoltzTraP2 26.3.1", "known_error": "In our tests on 28 metals, its plasma frequencies missed the measured ones by 13% in the median and were mostly too high, most of all in the magnets Fe and FeSn, at 1.7 and 2.6 times the measured."}, "notes": ["BoltzTraP2 interpolated the bands from 1386 irreducible k-points. The sums over the Fermi surface are at 300 K, without spin–orbit coupling. The plasma frequency is Drude's, unscreened. All electrons are taken to have one mean free path λ, which isn't calculated. Correlations that make electrons heavier are left out."], "structure": {"cell": {"a": 12.681, "b": 3.744, "c": 10.351}, "sites": [["Zr", "4c", 0.0047, 0.25, 0.1667], ["Zr", "4c", 0.2905, 0.25, 0.0721], ["Ni", "4c", 0.0152, 0.25, 0.5975], ["Ni", "4c", 0.2822, 0.25, 0.362], ["Ni", "4c", 0.3351, 0.25, 0.7767], ["As", "4c", 0.1016, 0.25, 0.3997], ["As", "4c", 0.145, 0.25, 0.7611], ["As", "4c", 0.3731, 0.25, 0.554]], "relaxed_in": "r²SCAN", "starting_structure": "a calculated one from the Materials Cloud three-dimensional crystals database, as copied in the data set Massive Atomic Diversity"}, "values": {"plasma_frequency_eV": 2.25, "rms_fermi_velocity_1e5_m_per_s": 2.43, "resistivity_times_mean_free_path_1e-16_ohm_m2": 25.5, "lowest_plasma_frequency_eV": 2.1, "highest_plasma_frequency_eV": 2.49, "resistivity_times_mean_free_path_along_best_axis_1e-16_ohm_m2": 21.1, "resistivity_times_mean_free_path_along_worst_axis_1e-16_ohm_m2": 28.6}, "ground_state": {"method": "r²SCAN", "program": "dft", "energy_above_hull_meV_per_atom": 0, "magnetic_order": "none"}, "notes_on_the_results": {"notes": ["The plasma frequency is 2.49 eV along b, 2.13 along c and 2.10 along a, with a root mean square of 2.25. On their own k-mesh, these sums have 0.50 states per eV and atom at the Fermi level.", "The resistivity times λ is 21.1 × 10⁻¹⁶ Ω m² along b, 28.3 along c and 28.6 along a, with a harmonic mean of 25.5."]}, "run_times": {"this_property": ["r²SCAN single point with band energies, 12 runs (32 atoms, 108 k-points): from 31 s (bands at 40 k-points) to 2.6 min (bands at 320 k-points) on 16 vCPUs (AMD EPYC), summing to 22 min.", "BoltzTraP2, band interpolation and Boltzmann transport, 5 runs (32 atoms): from 4 s (11 bands, 40 irreducible k-points) to 14 s (12 bands, 1,386 irreducible k-points) on 4 vCPUs (AMD EPYC), summing to 31 s.", "Together these used 6.0 vCPU-hours."]}}